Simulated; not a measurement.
{"formula": "Sr2SnBi4", "space_group": "P-4m2", "property": "plasma frequency and Fermi velocity", "method": {"name": "r²SCAN+rVV10", "program": "The DFT code and BoltzTraP2 26.3.1", "known_error": "In our tests on 28 metals, its plasma frequencies missed the measured ones by 13% in the median and were mostly too high, most of all in the magnets Fe and FeSn, at 1.7 and 2.6 times the measured."}, "notes": ["BoltzTraP2 interpolated the bands from 10332 irreducible k-points. The sums over the Fermi surface are at 300 K, without spin–orbit coupling. The plasma frequency is Drude's, unscreened. All electrons are taken to have one mean free path λ, which isn't calculated. Correlations that make electrons heavier are left out."], "caution": "Some of these results are doubtful; see the notes after them.", "structure": {"cell": {"a": 4.633, "c": 11.199}, "sites": [["Sr", "2g", 0, 0.5, 0.2608], ["Sn", "1a", 0, 0, 0], ["Bi", "1c", 0.5, 0.5, 0.5], ["Bi", "1d", 0, 0, 0.5], ["Bi", "2g", 0, 0.5, 0.8326]], "relaxed_in": "r²SCAN+rVV10", "starting_structure": "a calculated one from the Alexandria database"}, "values": {"plasma_frequency_eV": 4.33, "rms_fermi_velocity_1e5_m_per_s": 8.36, "resistivity_times_mean_free_path_1e-16_ohm_m2": 30.6, "lowest_plasma_frequency_eV": 0.91, "highest_plasma_frequency_eV": 5.26, "resistivity_times_mean_free_path_along_best_axis_1e-16_ohm_m2": 22.0, "resistivity_times_mean_free_path_along_worst_axis_1e-16_ohm_m2": 139}, "ground_state": {"method": "r²SCAN+rVV10", "program": "dft", "energy_above_hull_meV_per_atom": 80, "magnetic_order": "none"}, "notes_on_the_results": {"notes": ["The plasma frequency is 5.26 eV in the ab plane and 0.91 along c, with a root mean square of 4.33. On their own k-mesh, these sums have 0.35 states per eV and atom at the Fermi level.", "The resistivity times λ is 22.0 × 10⁻¹⁶ Ω m² in the ab plane and 139 along c, with a harmonic mean of 30.6.", "These figures aren't quite converged: between the two densest k-meshes that were used, the lowest, the middle and the highest plasma frequency differ by 0.01, 0.23 and 0.23 eV, and their root mean square by 4%.", "The remaining notes are on the crystal's structure and ground state.", "Spin–orbit coupling takes the ground state's density of states at the Fermi level from 0.29 to 0.38 per eV per atom."]}, "run_times": {"this_property": ["r²SCAN+rVV10 single point with band energies (7 atoms, 196 k-points, bands at 40 k-points): 55 s on 4 vCPUs (Intel Xeon).", "r²SCAN+rVV10 single point with band energies, 16 runs (7 atoms, 196 k-points): from 17 s (bands at 228 k-points) to 2.1 min (bands at 2,583 k-points) on 16 vCPUs, summing to 15 min.", "BoltzTraP2, band interpolation and Boltzmann transport, 5 runs (7 atoms): from 3 s (5 bands, 40 irreducible k-points) to 16 s (6 bands, 1,440 irreducible k-points) on 4 vCPUs (AMD EPYC), summing to 38 s.", "BoltzTraP2, band interpolation and Boltzmann transport, 2 runs (7 atoms, 6 bands): 89 s (3,915 irreducible k-points) and 9.1 min (10,332 irreducible k-points) on 32 vCPUs (Intel Xeon).", "Together these used 9.7 vCPU-hours."]}}